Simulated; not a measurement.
{"formula": "C12H8N4Nd2O14", "space_group": "C2/c", "property": "band gap under pressure", "method": {"name": "r²SCAN+rVV10, from cells of slightly less and more volume with the shape and atoms relaxed, at 0 K", "program": "our DFT code", "known_error": "In our tests of r²SCAN on nine mostly stiff crystals without moments, the gap's dE/d ln V was on average 1.0 eV from the measured one and its dE/dP 7 meV per GPa, though a soft crystal's error per GPa can be many times that; none of those tests used our PAW files with 4f in the core."}, "notes": ["Its molecules, chains or layers are only weakly bound to one another, so the modulus, and any slope per GPa, is rough.", "With 4f held in the core, the band edges are those of the other electrons, and the real crystal may have a 4f level between them.", "The remaining notes are on the crystal's structure and ground state.", "Nd is calculated as trivalent, with its 4f electrons held in the core, so their moment and levels are left out. Its PAW file is pslibrary's, regenerated with an added f projector that was set by agreement with VASP.", "The gap in r²SCAN+rVV10 is usually too narrow, but the 4f levels that are left out, above all Pr's and Tb's, can really lie inside a wide gap, and make the real one narrower still."], "structure": {"cell": {"a": 21.201, "b": 6.784, "c": 13.192, "beta": 104.23}, "sites": [["Nd", "8f", 0.1496, 0.0675, 0.1174], ["C", "8f", 0.0032, 0.0721, 0.9556], ["C", "8f", 0.0895, 0.471, 0.2631], ["C", "8f", 0.1323, 0.3854, 0.4265], ["C", "8f", 0.1383, 0.2331, 0.3593], ["C", "8f", 0.1571, 0.422, 0.54], ["C", "8f", 0.1697, 0.0375, 0.3775], ["O", "8f", 0.0469, 0.1087, 0.6143], ["O", "8f", 0.0592, 0.1409, 0.9626], ["O", "8f", 0.159, 0.4019, 0.0694], ["O", "8f", 0.1714, 0.0584, 0.7953], ["O", "8f", 0.1753, 0.2798, 0.6018], ["O", "8f", 0.1928, 0.0277, 0.9674], ["O", "8f", 0.2355, 0.3921, 0.8039], ["N", "8f", 0.1009, 0.4673, 0.8627], ["N", "8f", 0.1117, 0.29, 0.2578], ["H", "8f", 0.0663, 0.4366, 0.6979], ["H", "8f", 0.0871, 0.3353, 0.889], ["H", "8f", 0.2137, 0.2728, 0.8216], ["H", "8f", 0.2183, 0.3963, 0.728]], "relaxed_in": "r²SCAN+rVV10", "starting_structure": "a measured one from the Crystallography Open Database"}, "values": {"gap_slope_with_pressure_meV_per_GPa": -138, "gap_slope_with_log_volume_eV": 3.36, "least_direct_gap_slope_with_log_volume_eV": 3.36, "hydrostatic_bulk_modulus_GPa": 24.3}, "ground_state": {"method": "r²SCAN+rVV10", "program": "our DFT code", "energy_above_hull_meV_per_atom": 116, "band_gap_eV": 3.67, "magnetic_order_without_4f_moments": "none"}, "notes_on_the_results": {"notes": ["With 2% less and more volume (steps of 0.02 in ln V), and the shape and atoms relaxed, the pressure changes by +0.53 and −0.44 GPa, which is a bulk modulus of 24.3 GPa. Each 1% of volume changes a by 0.76%, b by 0.10% and c by 0.35%, and the angles too.", "The r²SCAN+rVV10 gap changes by −66 meV when squeezed and by +68 meV when stretched, so dE/d ln V is 3.36 eV and dE/dP is −138.3 meV per GPa.", "The gap stays direct, so the least direct gap has nearly the same slope."]}, "run_times": {"this_property": ["Our DFT code, r²SCAN+rVV10 relaxation in a fixed cell, 7 runs (80 atoms, 60 k-points): from 57 s (1 step) to 3.3 min (8 steps) on 16 vCPUs (Intel Xeon), summing to 17 min.", "Our DFT code, r²SCAN+rVV10 single point with band energies, 3 runs (80 atoms): from 29 s (15 k-points, bands at 17 k-points) to 48 s (12 k-points, bands at 38 k-points) on 16 vCPUs (Intel Xeon), summing to 1.8 min.", "Together these used 5.0 vCPU-hours."]}}